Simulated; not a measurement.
{"formula": "SrRhPt", "space_group": "Imma", "property": "surface energy and work function", "of": {"face": "(0 0 1)", "termination": "half a plane of Rh, with Sr at 0.98 Å beneath it as cut"}, "method": {"name": "r²SCAN on a slab", "program": "dft", "known_error": "In our r²SCAN tests, work functions were 0.2 eV too low on average and up to 0.7 (37 faces of 16 crystals), and five elements' mean surface energies within 21% of measurement; compounds' are untested."}, "notes": ["The surface stress is rough: in our test on one face of a metal, it went from 0.8 to 1.9 N/m with the mesh and the thickness.", "The cut leaves half of one plane on each side, and a face that ends in a whole plane can have very different values.", "The cut breaks 20.1 Sr–Rh (3.21 Å), 13.4 Rh–Pt (2.74 Å), 13.4 Sr–Pt (3.22 Å) and 6.7 Sr–Sr (3.36 Å) bonds per nm², for the two new faces together.", "The slab is bare and stoichiometric. A learned potential (PET-OMat) chose its cut and starting positions, from which r²SCAN relaxed it. A reconstruction may have been missed, and no other thickness was tried.", "The values leave out spin–orbit coupling."], "values": {"surface_energy_J_per_m2": 1.41, "work_function_eV": 3.31, "tensile_surface_stress_averaged_over_directions_N_per_m": 1.9, "outer_atoms_move_out_from_slab_middle_A": {"Rh": -0.22}}, "structure": {"cell": {"a": 5.46, "b": 5.47, "c": 7.77}, "sites": [["Sr", "4e", 0, 0.25, 0.6241], ["Rh", "4c", 0.25, 0.25, 0.25], ["Pt", "4a", 0, 0, 0]], "relaxed_in": "r²SCAN", "starting_structure": "a calculated one from the Alexandria database", "slab": {"atoms": 48, "thickness_A": 15.5, "surface_cell": {"a": 5.46, "b": 10.94, "gamma": 90.0}}}, "ground_state": {"method": "r²SCAN", "program": "dft", "energy_above_hull_meV_per_atom": 0, "magnetic_order": "none"}, "notes_on_the_results": {"notes": ["Another cut of this face gives 1.46 J/m², as the mean of its two sides.", "Another cut of this face gives 1.41 J/m²."]}, "run_times": {"this_property": ["The learned potential PET-OMat, first guess at the structure, which DFT may not use (6 atoms): 9 s on 4 vCPUs (AMD EPYC).", "The learned potential PET-OMat, screening and relaxations of candidate slabs, 3 runs (at most 112 atoms): from 45 s (1 face) to 4.3 min (12 faces) on 16 vCPUs (AMD EPYC), summing to 6.1 min.", "r²SCAN relaxation in a fixed cell, 7 runs (cell with vacuum): from 40 s (36 atoms, 28 k-points, 5 steps) to 1.7 min (48 atoms, 28 k-points, 5 steps) on 16 vCPUs, summing to 7.8 min.", "r²SCAN single point, 12 runs: from 21 s (18 atoms, 100 k-points, cell with vacuum) to 2.0 min (48 atoms, 60 k-points, cell with vacuum) on 16 vCPUs, summing to 9.8 min.", "r²SCAN single point, 2 runs (6 atoms, 1,500 k-points): 55 to 86 s each on 4 vCPUs (Intel Xeon).", "Together these used 6.5 vCPU-hours.", "These runs were for 7 cuts of its faces together."]}}